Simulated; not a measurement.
{"series": "Rh through openings in monolayer 1H-MoS₂", "what_changes": "the opening", "about": "These values are gathered from the members' own records, and the series may have further members that aren't given here. A pair of members is compared in the methods that have both. The methods disagree on it if two put it in opposite orders, each by more than any stated margin, and it's otherwise too close to tell if one is within that margin. Signs are counted likewise. A percentage is null where the mean size is within the margin. Agreement between methods doesn't show that they're right.", "quantities": [{"quantity": "the barrier for one neutral atom to pass through, from where it lands on the upper face (0 where it falls into the opening; a low one can hide a deep trap, as it leaves out the energy to get away), in eV", "methods_and_checks": ["Plane-wave PAW DFT in our DFT code, on a neutral, free-standing sheet. r²SCAN+rVV10 (in TaS₂ and NbS₂, rev-vdW-DF2) relaxed the minima and paths, which the learned potential PET-MAD-S 1.6 proposed, and the other functionals are single points at its structures. The barriers are unchecked, as we found no measured one for a metal's passage through a known opening. Against related measurements, mostly on supported sheets or bulk crystals, r²SCAN+rVV10 missed two of our marks. Taking a top under the free atom's energy plus 0.3 eV as passable, it gave 4 of 5 reported outcomes (3 of them inferred with DFT's help), but not the only one that was blocked, Au at bilayer silica. For K on graphene it gave a binding 46% (0.46 eV) stronger, and a height just over 7% lower, than those on graphite, against marks of 25% and 7%. It met our marks on 6 bond lengths in graphene's holes (1.2% off on average; 4 are EXAFS fits of N-doped carbon powders) and on adatoms' sites and magnetism (5 of 6 right, but not Co's site). The search can miss a lower path or minimum. A second one, with other random starts and twice the effort, moved 5 of 58 random cases' barriers by over 0.1 eV: one down by 0.4 eV (53%), and four up by 8 to 14%. Another learned potential led DFT to a barrier over 0.1 eV lower in 2 of 27 (by 4 to 5%), and to such a deeper minimum in 1 of 28 (by 7% of its binding). Cells about twice as large moved 10 barriers by 0.05 eV on average (1.5% of their mean, but 45% of the smallest), and their binding energies by up to 7%, though the cases that depend most on the k-mesh weren't among them. In 4 cases VASP, on the same structures, differed by up to 0.02 eV in the barrier (at most 8%) and up to 0.13 eV in the binding energy (29% of that one)."], "members": [{"member": "Nb in place of one Mo", "note": "In r²SCAN+rVV10 the cell's moment is 2 μB at the upper landing and 0 at the top, so the barrier assumes that the spin changes freely on the way.", "r²SCAN+rVV10": 4.1, "HSE06+rVV10": 4.0, "rev-vdW-DF2": 3.78, "RPBE": 4.27}, {"member": "O in place of both S atoms of one column", "r²SCAN+rVV10": 3.28, "HSE06+rVV10": 3.19, "rev-vdW-DF2": 3.09, "RPBE": 3.46}, {"member": "O in place of one S of the upper face", "r²SCAN+rVV10": 3.5, "HSE06+rVV10": 3.36, "rev-vdW-DF2": 3.32, "RPBE": 3.66}, {"member": "Re in place of one Mo", "r²SCAN+rVV10": 4.22, "HSE06+rVV10": 3.88, "rev-vdW-DF2": 4.16, "RPBE": 4.52}, {"member": "a 21.8° tilt boundary of pentagons and heptagons, with Mo–Mo bonds", "note": "In r²SCAN+rVV10 the opening holds the atom 2.2 eV more tightly than the perfect sheet does, so getting away costs more than passing.", "r²SCAN+rVV10": 1.48, "HSE06+rVV10": 1.27, "rev-vdW-DF2": 1.46, "RPBE": 1.6}, {"member": "a 21.8° tilt boundary of pentagons and heptagons, with S–S bonds", "note": "A trap lies on the path, out of which the atom has to climb about 1.8 eV in r²SCAN+rVV10, more than the barrier from above. In r²SCAN+rVV10 the cell's moment is 1 μB at the upper landing and 3 at the top, so the barrier assumes that the spin changes freely on the way. In r²SCAN+rVV10 the opening holds the atom 3.5 eV more tightly than the perfect sheet does, so getting away costs more than passing.", "r²SCAN+rVV10": 0.76, "HSE06+rVV10": 0.68, "rev-vdW-DF2": 0.64, "RPBE": 0.78}, {"member": "no defect", "r²SCAN+rVV10": 4.11, "HSE06+rVV10": 3.83, "rev-vdW-DF2": 4.01, "RPBE": 4.44}, {"member": "one Mo vacancy", "note": "A trap lies on the path, out of which the atom has to climb about 3.7 eV in r²SCAN+rVV10, more than the barrier from above. In r²SCAN+rVV10 the cell's moment is 3 μB at the upper landing and 1 at the top, so the barrier assumes that the spin changes freely on the way. In r²SCAN+rVV10 the opening holds the atom 6.3 eV more tightly than the perfect sheet does, so getting away costs more than passing.", "r²SCAN+rVV10": 0.12, "HSE06+rVV10": 0.14, "rev-vdW-DF2": 0.07, "RPBE": 0.12}, {"member": "one S vacancy in the upper face", "r²SCAN+rVV10": 4.95, "HSE06+rVV10": 5.01, "rev-vdW-DF2": 4.75, "RPBE": 4.99}, {"member": "two S vacancies, one in each face and as close as they can be", "r²SCAN+rVV10": 2.8, "HSE06+rVV10": 2.85, "rev-vdW-DF2": 2.68, "RPBE": 3.09}, {"member": "two neighbouring S vacancies in the upper face", "r²SCAN+rVV10": 3.26, "HSE06+rVV10": 3.41, "rev-vdW-DF2": 3.17, "RPBE": 3.19}, {"member": "a vacancy of one Mo and three of its S neighbours (cut from the upper face)", "note": "In r²SCAN+rVV10 the cell's moment is 1 μB at the upper landing and 3 at the top, so the barrier assumes that the spin changes freely on the way. In r²SCAN+rVV10 the opening holds the atom 3.7 eV more tightly than the perfect sheet does, so getting away costs more than passing. The top is a crossing of two electronic states, and not a smooth saddle. Other functionals would put that crossing elsewhere, so their single points there are probably too low.", "r²SCAN+rVV10": 0.15, "HSE06+rVV10": 0.23, "rev-vdW-DF2": 0.12, "RPBE": 0.09}, {"member": "two neighbouring empty S columns", "note": "In r²SCAN+rVV10 the opening holds the atom 1.9 eV more tightly than the perfect sheet does, so getting away costs more than passing.", "r²SCAN+rVV10": 1.5, "HSE06+rVV10": 1.44, "rev-vdW-DF2": 1.48, "RPBE": 1.88}, {"member": "three empty S columns about one ring", "note": "In r²SCAN+rVV10 the cell's moment is 1 μB at the upper landing and 3 at the top, so the barrier assumes that the spin changes freely on the way. In r²SCAN+rVV10 the opening holds the atom 2.6 eV more tightly than the perfect sheet does, so getting away costs more than passing.", "r²SCAN+rVV10": 0.96, "HSE06+rVV10": 0.82, "rev-vdW-DF2": 0.91, "RPBE": 1.29}]}, {"quantity": "the atom's binding energy in the deepest minimum that was found at the opening with the sheet's atoms in their places, from the free atom (positive where it binds), in eV", "methods_and_checks": ["Plane-wave PAW DFT in our DFT code, on a neutral, free-standing sheet. r²SCAN+rVV10 (in TaS₂ and NbS₂, rev-vdW-DF2) relaxed the minima and paths, which the learned potential PET-MAD-S 1.6 proposed, and the other functionals are single points at its structures. The barriers are unchecked, as we found no measured one for a metal's passage through a known opening. Against related measurements, mostly on supported sheets or bulk crystals, r²SCAN+rVV10 missed two of our marks. Taking a top under the free atom's energy plus 0.3 eV as passable, it gave 4 of 5 reported outcomes (3 of them inferred with DFT's help), but not the only one that was blocked, Au at bilayer silica. For K on graphene it gave a binding 46% (0.46 eV) stronger, and a height just over 7% lower, than those on graphite, against marks of 25% and 7%. It met our marks on 6 bond lengths in graphene's holes (1.2% off on average; 4 are EXAFS fits of N-doped carbon powders) and on adatoms' sites and magnetism (5 of 6 right, but not Co's site). The search can miss a lower path or minimum. A second one, with other random starts and twice the effort, moved 5 of 58 random cases' barriers by over 0.1 eV: one down by 0.4 eV (53%), and four up by 8 to 14%. Another learned potential led DFT to a barrier over 0.1 eV lower in 2 of 27 (by 4 to 5%), and to such a deeper minimum in 1 of 28 (by 7% of its binding). Cells about twice as large moved 10 barriers by 0.05 eV on average (1.5% of their mean, but 45% of the smallest), and their binding energies by up to 7%, though the cases that depend most on the k-mesh weren't among them. In 4 cases VASP, on the same structures, differed by up to 0.02 eV in the barrier (at most 8%) and up to 0.13 eV in the binding energy (29% of that one)."]}]}